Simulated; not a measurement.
{"property": "XPS core-level shifts at a defect", "host": "wurtzite AlN", "formula": "AlN", "space_group": "P6_3mc", "defect": "Sc on a site of Al next to a vacancy of N", "symbol": "Sc_Al–v_N(+3)", "charge": 3, "series": ["Core-level shifts of Sc in wurtzite AlN", "Core-level shifts of the host's atoms around a guest on a site of Al next to a vacancy of N in wurtzite AlN"], "method": "Every value is calculated by DFT, and not measured, in the plane-wave PAW program VASP 6.6.1. The cell has 160 sites, on a lattice from r²SCAN in our DFT code, with one mean-value k-point, a cutoff of 410 eV and the PAW files Al_GW, N and Sc_sv. The start is the lowest state of this charge in an earlier search of many sites, shapes and spins, in r²SCAN and HSE06. Its relaxation is in the meta-GGA r²SCAN, as a closed shell. That state's bonds, charges and core levels are used to choose at most three atoms, within 5.5 Å of the defect. On that structure, r²SCAN, the screened hybrid HSE06 and the GGA PBEsol give each one's binding energy as the difference of two total energies (ΔSCF), without and with a whole core hole. Its electron leaves the cell, the valence electrons relax, and the atoms and the other core electrons are held. The hole has no spin, and there is no spin–orbit coupling. Such an energy holds a constant of the PAW file, so only its shift is given, from a reference in the same supercell. Our own code aligns each cell with the perfect one by its far atoms' core levels, and takes out the potential of a charged defect's images, as Kumagai and Oba's point charges (Phys. Rev. B 89, 195205) in the crystal's calculated static permittivity. Bader charges are from critic2, with the smooth valence density summed in the whole density's basins, so they can differ from all-electron ones. The warm-ups start from neutral atoms' density, which in a charged cell draws a harmless warning from VASP's mixer (BRMIX).", "definitions": "A positive shift is to a higher binding energy. It's that between two peaks of one sample, with one Fermi level, in the limit of few defects. A defect that moves the Fermi level also moves all the peaks together, which isn't counted. A charged defect's own potential is counted, with no screening by free carriers or by a nearby defect of the other sign. The initial-state part is from the Kohn–Sham core level in the ground state, and the screening part is the rest, which is negative where the electrons screen the hole better than at the reference. The final state is the one that an SCF with a closed shell reached, and there are no satellites, widths or intensities. Few atoms lie beside a dilute defect, so a shift doesn't show that its peak could be seen. A small v is a vacancy.", "lab_check": "This method missed its lab check, whose mark was a mean miss of 25%. On 36 shifts of a host's atom with one or two known bonds changed, r²SCAN's mean miss was 0.63 eV, or 56% of the measured shifts' mean size (59% in HSE06 and 52% in PBEsol). Of the 34 that were measured at 0.3 eV or more, it gave 33 the right sign and 1 almost no shift, but it gave the smaller shift of Si–H in silicon the wrong sign. All are lines of O, C, Si, Ge or As, so no metal's line was checked, and none was measured at a lone defect in a bulk crystal. They are of the same bond at a surface, at an interface or in a film, where its strain, screening and charge differ. Our shift was too large in 13 of the 14 where our defect was charged (mostly O–H), and too small in 15 of the 22 where it was neutral. On 6 shifts between two forms of a guest, mostly in heavily doped or implanted samples, r²SCAN's mean miss was 2.55 eV (89%), with every sign right. Most of that miss is from two shifts in SiO₂ between forms of opposite charge, which it made about 2.5 times too large.", "known_error": "In our tests in r²SCAN, a cell about twice as large moved 35 shifts at 16 charged defects by a mean 0.02 eV (1.5% of their mean size) and at most 0.08, and 12 shifts at 6 neutral ones by a mean 0.04 eV (6%) and at most 0.15, at a deep defect in silicon. A cutoff of 600 eV with harder PAW files for the light elements moved 20 shifts by a mean 0.01 eV (0.7%). Like atoms' core levels in the perfect cells differ by up to 0.04 eV, and mostly by under 0.01, so a shift of under 0.1 eV means little. Searching 61 defects again, with three times the random moves, found a lower state at 7 of their 183 stable charges (4%).", "notes": ["In our tests on a few gas molecules, the frozen core of this PAW file for Al put two Al 2p shifts a mean 0.15 eV (12%) off all-electron ΔSCF's in PySCF."], "lines": [{"line": "Sc 2p", "atom": "Sc1", "which": "the defect's own Sc", "neighbours_in_r²SCAN": "4 N at 2.00 to 2.86 Å", "Bader_charge_in_r²SCAN_e": 1.81, "against": "the line of Sc_Al(0) in the same crystal", "shift_eV": {"r²SCAN": 2.3, "HSE06": 2.38, "PBEsol": 2.18}, "agreement_between_methods": "The three methods agree on the sign. They span 0.20 eV, or 9% of their mean size.", "parts_in_r²SCAN_eV": {"initial_state": 2.63, "screening": -0.33}, "alignment_and_images_included_in_r²SCAN_eV": 1.15, "reference_sites_in_r²SCAN": [{"neighbours": "4 N at 2.04 to 2.08 Å", "Bader_charge_e": 1.85}]}, {"line": "N 1s", "atom": "N3", "which": "the N whose bonds the defect changes most, or one of several such, which is on or near a site of its own, 2.0 Å from the nearest part of the defect", "neighbours_in_r²SCAN": "3 Al at 1.88 to 1.89 Å and 1 Sc at 2.00 Å", "Bader_charge_in_r²SCAN_e": -2.19, "against": "the line of N in the perfect crystal", "shift_eV": {"r²SCAN": 1.03, "HSE06": 1.04, "PBEsol": 1.04}, "agreement_between_methods": "The three methods agree on the sign. They span 0.01 eV, or 1% of their mean size.", "parts_in_r²SCAN_eV": {"initial_state": 1.25, "screening": -0.22}, "alignment_and_images_included_in_r²SCAN_eV": 1.13, "reference_sites_in_r²SCAN": [{"neighbours": "4 Al at 1.89 to 1.90 Å", "Bader_charge_e": -2.4}]}, {"line": "Al 2p", "atom": "Al7", "which": "the Al whose bonds the defect changes most, or one of several such, which is on or near a site of its own, 2.7 Å from the nearest part of the defect", "neighbours_in_r²SCAN": "4 N at 1.82 to 2.14 Å and 3 Al at 2.61 to 2.62 Å", "Bader_charge_in_r²SCAN_e": 2.37, "against": "the line of Al in the perfect crystal", "shift_eV": {"r²SCAN": 1.73, "HSE06": 1.78, "PBEsol": 1.68}, "agreement_between_methods": "The three methods agree on the sign. They span 0.10 eV, or 6% of their mean size.", "parts_in_r²SCAN_eV": {"initial_state": 1.75, "screening": -0.02}, "alignment_and_images_included_in_r²SCAN_eV": 1.11, "reference_sites_in_r²SCAN": [{"neighbours": "4 N at 1.89 to 1.90 Å", "Bader_charge_e": 2.4}]}], "structure_in_r²SCAN": {"shape": "One Sc lies on a 4-fold site of Al, with 4 N at 2.00 to 2.86 Å. A 4-fold site of N is empty, 1.73 Å from the Sc. Of the host's other atoms, these have drawn together: Al–N from 3.08 to 2.14 Å.", "largest_force_eV_per_Å": 0.03, "triplet_above_the_closed_shell_at_this_structure_and_k_point_eV": 1.89, "nearest_and_most_shifted_atoms": {"columns": "atom, x, y and z (Å from the defect's middle), Bader charge (e), and initial-state shift (eV; Al 2p, N 1s and Sc 2p) from its own site in the perfect crystal, or for one of the defect's own atoms from its reference", "rows": ["Sc1 0.000 -0.840 0.214 +1.81 +2.63", "N2 -1.633 -1.897 -0.253 -2.19 +1.25", "N3 1.633 -1.897 -0.256 -2.19 +1.25", "N4 0.000 -0.925 2.281 -2.23 +1.31", "Al5 1.940 1.985 0.520 +2.30 +2.12", "Al6 -1.942 1.989 0.522 +2.30 +2.11", "Al7 0.000 0.863 -2.870 +2.37 +1.75", "N8 0.000 -0.963 -2.645 -2.40 +1.91", "Al9 -1.602 -1.886 -2.145 +2.40 +1.15", "Al10 1.601 -1.887 -2.149 +2.40 +1.15", "N11 1.547 1.739 2.271 -2.39 +1.89", "N12 -1.548 1.740 2.273 -2.39 +1.89", "N13 3.101 0.823 -0.234 -2.39 +1.86", "N14 -3.101 0.826 -0.233 -2.39 +1.85", "N15 -1.583 1.761 -2.738 -2.39 +1.45", "N16 1.583 1.760 -2.738 -2.39 +1.46", "N17 0.000 0.835 -5.006 -2.44 +2.00"]}, "references": {"Sc_Al(0)": "One Sc lies on a 4-fold site of Al, with 4 N at 2.04 to 2.08 Å."}, "primitive_cell_Å": ["3.1071 0.0000 0.0000", "-1.5536 2.6908 0.0000", "0.0000 0.0000 4.9789"], "supercell_matrix": [[-4, 0, 0], [1, -2, 2], [2, 5, 0]], "nearest_image_Å": 12.4}, "run_times": ["r²SCAN relaxation in VASP, with core levels and a triplet's single point, 2 runs (159 to 160 atoms): 415 to 553 s each on 16 vCPUs (AMD EPYC).", "r²SCAN relaxation of the perfect cell in VASP, with core levels (160 atoms): 205 s on 16 vCPUs (AMD EPYC).", "r²SCAN single point in VASP, and its Bader charges in critic2, 3 runs (159 to 160 atoms): 159 to 268 s each on 16 vCPUs (AMD EPYC, Intel Xeon).", "r²SCAN single points without a core hole and with each, in VASP, from a semilocal warm-up, 4 runs (159 to 160 atoms): 252 to 1,017 s each on 16 vCPUs (AMD EPYC).", "HSE06 single point without a core hole, in VASP, from a semilocal warm-up, 3 runs (159 to 160 atoms): 627 to 695 s each on 16 vCPUs (AMD EPYC, Intel Xeon).", "HSE06 single point with a core hole, in VASP, from a semilocal warm-up, 6 runs (159 to 160 atoms): 383 to 920 s each on 16 vCPUs (AMD EPYC, Intel Xeon).", "PBEsol single points without a core hole and with each, in VASP, from a semilocal warm-up, 4 runs (159 to 160 atoms): 89 to 436 s each on 16 vCPUs (AMD EPYC, Intel Xeon).", "PBEsol single point without a core hole, in VASP, from a semilocal warm-up (160 atoms): 59 s on 16 vCPUs (Intel Xeon)."]}